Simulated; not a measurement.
{"material": "amorphous Zn₀.₉Y₀.₁O₀.₆₄N₀.₂₇ on GaN", "family": "amorphous insulators on GaN and silicon carbide", "design": {"channel": "GaN", "host": "Zn", "guest": "Y", "share": 0.1, "nitrogen": 0.3}, "what": "one periodic stack of amorphous Zn₀.₉Y₀.₁O₀.₆₄N₀.₂₇ and GaN(0001), with two interfaces", "formula": "Ga120Y8Zn71H18N144O56", "method": "Quenched from the melt with the learned potential PET-MAD, and partly relaxed in r²SCAN with the channel's inner planes held. The barriers use this stack's line-up, HSE06 edges for the channel, and dielectric-dependent PBE0 edges for the vibrating glass. The channel is two mirrored halves, whose backs are capped with hydrogen and face each other across a gap.", "check_against_measurements": {"summary": "Barriers for holes were compared with 18 photoemission values from three groups, mostly of simple oxides on GaN. A change of insulator within one group's values was 0.63 eV off, against 1.03 eV for predicting no change, but among the metal oxides alone it was hardly better than predicting no change. Barriers for electrons failed the same check (1.6 eV off, no better than no change), and oxynitrides, the interface's own dipole and the other properties are unchecked.", "properties": {"barrier for holes": {"bar": "missed, with an error in a change of 0.63 eV, where 0.5 was allowed and predicting no change gives 1.03", "least_change_taken_as_resolved": "0.65 eV"}}, "failed": {"barrier for electrons": "an error in a change of 1.63 eV, against a bar of 0.50 and 1.60 for predicting no change"}}, "known_limit": "Against 12 measured cases on GaN and SiC, ten of this method's conduction edges were within about 0.8 eV, as often high as low. MgO's was about 3 eV too low, and that of an oxide of Al and Ti 1.5 eV too high. So a change in the barrier for electrons between insulators was no better than predicting none.", "caveats": ["By our own rule, a cell is partly crystallised if its cations' strongest Bragg peak is over half a perfect crystal's. Glassy ones have 0.15 to 0.4 of it, and some lie between.", "The hybrid's gaps of these glasses can miss those of real films by about 2 eV either way. Silica's is 9.9 eV against a measured 8.9 (Afanas'ev and Stesmans, 2000), and MgO's barriers on GaN are 2.3 eV for holes and 0.1 for electrons, against a measured 1.2 and 2.8 (Supardan and colleagues, 2019)."], "against_photoemission": "This very pair wasn't compared. In the check's ZnO on GaN, the barrier for holes is 0.71 eV below one group's measured value. Nitrogen moves the valence edge, and this design may miss by another amount.", "quench_ps": 14.1, "partly_crystallised": false, "strongest_bragg_peak_of_the_cations": 0.185, "barriers_ev": {"electrons": -0.573, "holes": -0.332}, "r2scan_gap_at_one_k_point_ev": 1.123, "largest_force_left_ev_angstrom": 0.064, "structure_from_learned_potential": {"lattice_angstrom": [[9.567, 5.524, 0.0], [-9.567, 5.524, 0.0], [0.0, 0.0, 51.41]], "sites_fractional": [["Ga", 0.9994, 0.4977, 0.5459], ["Ga", 0.1699, 0.8367, 0.5453], ["Ga", 0.0011, 0.0005, 0.5444], ["Ga", 0.1674, 0.3308, 0.5444], ["Ga", 0.3372, 0.6659, 0.5472], ["Ga", 0.3352, 0.1659, 0.5467], ["Ga", 0.5017, 0.5005, 0.5451], ["Ga", 0.6655, 0.8318, 0.5458], ["Ga", 0.5002, 0.9989, 0.5479], ["Ga", 0.6677, 0.3303, 0.5451], ["Ga", 0.8339, 0.667, 0.5475], ["Ga", 0.8306, 0.163, 0.5432], ["N", 0.1688, 0.667, 0.534], ["N", 0.3358, 1.0, 0.5333], ["N", 0.1678, 0.1655, 0.5328], ["N", 0.3342, 0.499, 0.5333], ["N", 0.5007, 0.833, 0.5337], ["N", 0.5024, 0.334, 0.5334], ["N", 0.669, 0.6674, 0.5337], ["N", 0.8322, 0.9963, 0.5328], ["N", 0.6641, 0.1636, 0.5328], ["N", 0.8333, 0.5004, 0.5336], ["N", 0.0002, 0.8322, 0.5337], ["N", 1.0, 0.3313, 0.5329], ["Ga", 0.1674, 0.6668, 0.4957], ["Ga", 0.3342, 0.0002, 0.4955], ["Ga", 0.1674, 0.1666, 0.495], ["Ga", 0.3337, 0.5005, 0.4952], ["Ga", 0.4998, 0.8336, 0.4957], ["Ga", 0.5001, 0.3332, 0.4954], ["Ga", 0.6675, 0.6669, 0.4955], ["Ga", 0.8329, 0.999, 0.4948], ["Ga", 0.6652, 0.1658, 0.495], ["Ga", 0.8333, 0.5004, 0.4955], ["Ga", 0.9999, 0.8325, 0.4954], ["Ga", 0.0003, 0.3336, 0.4949], ["N", 0.0, 0.5, 0.4828], ["N", 0.1667, 0.8333, 0.4828], ["N", 0.0, 0.0, 0.4828], ["N", 0.1667, 0.3333, 0.4828], ["N", 0.3333, 0.6667, 0.4828], ["N", 0.3333, 0.1667, 0.4828], ["N", 0.5, 0.5, 0.4828], ["N", 0.6667, 0.8333, 0.4828], ["N", 0.5, 0.0, 0.4828], ["N", 0.6667, 0.3333, 0.4828], ["N", 0.8333, 0.6667, 0.4828], ["N", 0.8333, 0.1667, 0.4828], ["Ga", 0.0, 0.5, 0.4447], ["Ga", 0.1667, 0.8333, 0.4447], ["Ga", 0.0, 0.0, 0.4447], ["Ga", 0.1667, 0.3333, 0.4447], ["Ga", 0.3333, 0.6667, 0.4447], ["Ga", 0.3333, 0.1667, 0.4447], ["Ga", 0.5, 0.5, 0.4447], ["Ga", 0.6667, 0.8333, 0.4447], ["Ga", 0.5, 0.0, 0.4447], ["Ga", 0.6667, 0.3333, 0.4447], ["Ga", 0.8333, 0.6667, 0.4447], ["Ga", 0.8333, 0.1667, 0.4447], ["N", 0.1667, 0.6667, 0.4323], ["N", 0.3333, 1.0, 0.4323], ["N", 0.1667, 0.1667, 0.4323], ["N", 0.3333, 0.5, 0.4323], ["N", 0.5, 0.8333, 0.4323], ["N", 0.5, 0.3333, 0.4323], ["N", 0.6667, 0.6667, 0.4323], ["N", 0.8333, 1.0, 0.4323], ["N", 0.6667, 0.1667, 0.4323], ["N", 0.8333, 0.5, 0.4323], ["N", 0.0, 0.8333, 0.4323], ["N", 1.0, 0.3333, 0.4323], ["Ga", 0.1667, 0.6667, 0.3942], ["Ga", 0.3333, 1.0, 0.3942], ["Ga", 0.1667, 0.1667, 0.3942], ["Ga", 0.3333, 0.5, 0.3942], ["Ga", 0.5, 0.8333, 0.3942], ["Ga", 0.5, 0.3333, 0.3942], ["Ga", 0.6667, 0.6667, 0.3942], ["Ga", 0.8333, 1.0, 0.3942], ["Ga", 0.6667, 0.1667, 0.3942], ["Ga", 0.8333, 0.5, 0.3942], ["Ga", 0.0, 0.8333, 0.3942], ["Ga", 1.0, 0.3333, 0.3942], ["N", 0.0, 0.5, 0.3818], ["N", 0.1667, 0.8333, 0.3818], ["N", 0.0, 0.0, 0.3818], ["N", 0.1667, 0.3333, 0.3818], ["N", 0.3333, 0.6667, 0.3818], ["N", 0.3333, 0.1667, 0.3818], ["N", 0.5, 0.5, 0.3818], ["N", 0.6667, 0.8333, 0.3818], ["N", 0.5, 0.0, 0.3818], ["N", 0.6667, 0.3333, 0.3818], ["N", 0.8333, 0.6667, 0.3818], ["N", 0.8333, 0.1667, 0.3818], ["Ga", 0.0, 0.5, 0.3437], ["Ga", 0.1667, 0.8333, 0.3437], ["Ga", 0.0, 0.0, 0.3437], ["Ga", 0.1667, 0.3333, 0.3437], ["Ga", 0.3333, 0.6667, 0.3437], ["Ga", 0.3333, 0.1667, 0.3437], ["Ga", 0.5, 0.5, 0.3437], ["Ga", 0.6667, 0.8333, 0.3437], ["Ga", 0.5, 0.0, 0.3437], ["Ga", 0.6667, 0.3333, 0.3437], ["Ga", 0.8333, 0.6667, 0.3437], ["Ga", 0.8333, 0.1667, 0.3437], ["N", 0.1667, 0.6667, 0.3312], ["N", 0.3333, 1.0, 0.3312], ["N", 0.1667, 0.1667, 0.3312], ["N", 0.3333, 0.5, 0.3312], ["N", 0.5, 0.8333, 0.3312], ["N", 0.5, 0.3333, 0.3312], ["N", 0.6667, 0.6667, 0.3312], ["N", 0.8333, 1.0, 0.3312], ["N", 0.6667, 0.1667, 0.3312], ["N", 0.8333, 0.5, 0.3312], ["N", 0.0, 0.8333, 0.3312], ["N", 1.0, 0.3333, 0.3312], ["H", 0.3333, 1.0, 0.3114], ["H", 0.1667, 0.1667, 0.3114], ["H", 0.3333, 0.5, 0.3114], ["H", 0.5, 0.8333, 0.3114], ["H", 0.6667, 0.6667, 0.3114], ["H", 0.6667, 0.1667, 0.3114], ["H", 0.8333, 0.5, 0.3114], ["H", 0.0, 0.8333, 0.3114], ["H", 1.0, 0.3333, 0.3114], ["Ga", 0.9975, 0.4995, 0.0032], ["Ga", 0.1697, 0.835, 0.0068], ["Ga", 0.0017, 0.9984, 0.001], ["Ga", 0.1648, 0.3307, 0.9975], ["Ga", 0.3305, 0.6635, 0.9986], ["Ga", 0.3294, 0.1685, 0.9961], ["Ga", 0.4993, 0.5018, 0.9985], ["Ga", 0.666, 0.8349, 0.0072], ["Ga", 0.5081, 0.0085, 0.9967], ["Ga", 0.6669, 0.3354, 0.9999], ["Ga", 0.8324, 0.6665, 0.0004], ["Ga", 0.8344, 0.1721, 0.9976], ["N", 0.1689, 0.668, 0.0135], ["N", 0.3379, 0.0041, 0.0107], ["N", 0.1665, 0.1662, 0.0121], ["N", 0.3314, 0.4994, 0.0119], ["N", 0.4972, 0.8348, 0.0118], ["N", 0.4978, 0.3332, 0.0114], ["N", 0.667, 0.6678, 0.0131], ["N", 0.8344, 0.0029, 0.0123], ["N", 0.6687, 0.1697, 0.0121], ["N", 0.83, 0.5016, 0.0135], ["N", 0.0002, 0.831, 0.0133], ["N", 0.0001, 0.3323, 0.0127], ["Ga", 0.1673, 0.6654, 0.0517], ["Ga", 0.3367, 0.0039, 0.0503], ["Ga", 0.1683, 0.1682, 0.0499], ["Ga", 0.3327, 0.4991, 0.0498], ["Ga", 0.4972, 0.8336, 0.0507], ["Ga", 0.4994, 0.3331, 0.0496], ["Ga", 0.6659, 0.6644, 0.0514], ["Ga", 0.8353, 0.003, 0.0511], ["Ga", 0.6676, 0.1673, 0.05], ["Ga", 0.832, 0.4994, 0.0511], ["Ga", 0.9986, 0.8329, 0.0516], ["Ga", 0.0006, 0.3319, 0.0503], ["N", 0.0, 0.5, 0.063], ["N", 0.1667, 0.8333, 0.063], ["N", 0.0, 0.0, 0.063], ["N", 0.1667, 0.3333, 0.063], ["N", 0.3333, 0.6667, 0.063], ["N", 0.3333, 0.1667, 0.063], ["N", 0.5, 0.5, 0.063], ["N", 0.6667, 0.8333, 0.063], ["N", 0.5, 0.0, 0.063], ["N", 0.6667, 0.3333, 0.063], ["N", 0.8333, 0.6667, 0.063], ["N", 0.8333, 0.1667, 0.063], ["Ga", 0.0, 0.5, 0.101], ["Ga", 0.1667, 0.8333, 0.101], ["Ga", 0.0, 0.0, 0.101], ["Ga", 0.1667, 0.3333, 0.101], ["Ga", 0.3333, 0.6667, 0.101], ["Ga", 0.3333, 0.1667, 0.101], ["Ga", 0.5, 0.5, 0.101], ["Ga", 0.6667, 0.8333, 0.101], ["Ga", 0.5, 0.0, 0.101], ["Ga", 0.6667, 0.3333, 0.101], ["Ga", 0.8333, 0.6667, 0.101], ["Ga", 0.8333, 0.1667, 0.101], ["N", 0.1667, 0.6667, 0.1135], ["N", 0.3333, 1.0, 0.1135], ["N", 0.1667, 0.1667, 0.1135], ["N", 0.3333, 0.5, 0.1135], ["N", 0.5, 0.8333, 0.1135], ["N", 0.5, 0.3333, 0.1135], ["N", 0.6667, 0.6667, 0.1135], ["N", 0.8333, 1.0, 0.1135], ["N", 0.6667, 0.1667, 0.1135], ["N", 0.8333, 0.5, 0.1135], ["N", 0.0, 0.8333, 0.1135], ["N", 1.0, 0.3333, 0.1135], ["Ga", 0.1667, 0.6667, 0.1516], ["Ga", 0.3333, 1.0, 0.1516], ["Ga", 0.1667, 0.1667, 0.1516], ["Ga", 0.3333, 0.5, 0.1516], ["Ga", 0.5, 0.8333, 0.1516], ["Ga", 0.5, 0.3333, 0.1516], ["Ga", 0.6667, 0.6667, 0.1516], ["Ga", 0.8333, 1.0, 0.1516], ["Ga", 0.6667, 0.1667, 0.1516], ["Ga", 0.8333, 0.5, 0.1516], ["Ga", 0.0, 0.8333, 0.1516], ["Ga", 1.0, 0.3333, 0.1516], ["N", 0.0, 0.5, 0.164], ["N", 0.1667, 0.8333, 0.164], ["N", 0.0, 0.0, 0.164], ["N", 0.1667, 0.3333, 0.164], ["N", 0.3333, 0.6667, 0.164], ["N", 0.3333, 0.1667, 0.164], ["N", 0.5, 0.5, 0.164], ["N", 0.6667, 0.8333, 0.164], ["N", 0.5, 0.0, 0.164], ["N", 0.6667, 0.3333, 0.164], ["N", 0.8333, 0.6667, 0.164], ["N", 0.8333, 0.1667, 0.164], ["Ga", 0.0, 0.5, 0.2021], ["Ga", 0.1667, 0.8333, 0.2021], ["Ga", 0.0, 0.0, 0.2021], ["Ga", 0.1667, 0.3333, 0.2021], ["Ga", 0.3333, 0.6667, 0.2021], ["Ga", 0.3333, 0.1667, 0.2021], ["Ga", 0.5, 0.5, 0.2021], ["Ga", 0.6667, 0.8333, 0.2021], ["Ga", 0.5, 0.0, 0.2021], ["Ga", 0.6667, 0.3333, 0.2021], ["Ga", 0.8333, 0.6667, 0.2021], ["Ga", 0.8333, 0.1667, 0.2021], ["N", 0.1667, 0.6667, 0.2145], ["N", 0.3333, 1.0, 0.2145], ["N", 0.1667, 0.1667, 0.2145], ["N", 0.3333, 0.5, 0.2145], ["N", 0.5, 0.8333, 0.2145], ["N", 0.5, 0.3333, 0.2145], ["N", 0.6667, 0.6667, 0.2145], ["N", 0.8333, 1.0, 0.2145], ["N", 0.6667, 0.1667, 0.2145], ["N", 0.8333, 0.5, 0.2145], ["N", 0.0, 0.8333, 0.2145], ["N", 1.0, 0.3333, 0.2145], ["H", 0.3333, 1.0, 0.2344], ["H", 0.1667, 0.1667, 0.2344], ["H", 0.3333, 0.5, 0.2344], ["H", 0.5, 0.8333, 0.2344], ["H", 0.6667, 0.6667, 0.2344], ["H", 0.6667, 0.1667, 0.2344], ["H", 0.8333, 0.5, 0.2344], ["H", 0.0, 0.8333, 0.2344], ["H", 1.0, 0.3333, 0.2344], ["Zn", 0.3454, 0.6272, 0.6574], ["Zn", 0.8164, 0.1736, 0.6532], ["O", 0.0186, 0.4579, 0.862], ["Zn", 0.0035, 0.6621, 0.5898], ["Y", 0.8482, 0.5229, 0.9393], ["O", 0.7458, 0.2689, 0.6752], ["O", 0.1514, 0.8941, 0.7873], ["Zn", 0.0702, 0.3595, 0.6995], ["Zn", 0.0129, 0.3681, 0.95], ["N", 0.9729, 0.0036, 0.7558], ["Zn", 0.4738, 0.9561, 0.6374], ["O", 0.9985, 0.4513, 0.9172], ["Zn", 0.8456, 0.324, 0.5955], ["Zn", 0.1385, 0.7053, 0.6546], ["Y", 0.0107, 0.3014, 0.8898], ["O", 0.9968, 0.9773, 0.9657], ["Zn", 0.5014, 0.6645, 0.6005], ["Zn", 0.6322, 0.4663, 0.7189], ["O", 0.0111, 0.7059, 0.7456], ["O", 0.1671, 0.8418, 0.5832], ["Zn", 0.6194, 0.1297, 0.8118], ["Zn", 0.8368, 0.8431, 0.596], ["O", 0.6665, 0.8306, 0.583], ["Zn", 0.9962, 0.6816, 0.7873], ["O", 0.4681, 0.5081, 0.7176], ["O", 0.4904, 0.9821, 0.8799], ["Zn", 0.159, 0.668, 0.9482], ["Zn", 0.6455, 0.3995, 0.8912], ["Y", 0.0323, 0.629, 0.889], ["N", 0.8415, 0.1737, 0.9603], ["Zn", 0.9099, 0.1363, 0.7635], ["Y", 0.5329, 0.4818, 0.6569], ["O", 0.8052, 0.8198, 0.871], ["O", 0.479, 0.1342, 0.6372], ["N", 0.3141, 0.6582, 0.9611], ["N", 0.3349, 0.169, 0.5828], ["O", 0.8296, 0.8295, 0.6356], ["Zn", 0.6832, 0.1291, 0.8709], ["Zn", 0.4539, 0.1423, 0.7247], ["Zn", 0.6731, 0.1939, 0.9423], ["Zn", 0.1676, 0.5034, 0.5911], ["Zn", 0.0964, 0.2475, 0.8165], ["O", 0.9517, 0.6335, 0.6545], ["Zn", 0.6628, 0.5915, 0.791], ["O", 0.957, 0.2704, 0.6243], ["Zn", 0.3293, 0.4926, 0.9521], ["O", 0.8279, 0.6776, 0.9644], ["O", 0.2619, 0.055, 0.7313], ["Zn", 0.3244, 0.8628, 0.6901], ["Zn", 0.6654, 0.6861, 0.9495], ["Zn", 0.6102, 0.7201, 0.7188], ["Zn", 0.6139, 0.9715, 0.7049], ["Zn", 0.541, 0.1756, 0.6741], ["O", 0.005, 0.2771, 0.7877], ["Zn", 0.9991, 0.1366, 0.9504], ["N", 0.998, 0.4937, 0.5833], ["Zn", 0.3254, 0.1651, 0.6448], ["N", 0.1354, 0.0754, 0.6337], ["Zn", 0.8692, 0.8011, 0.7538], ["Zn", 0.3377, 0.0248, 0.7989], ["N", 0.6944, 0.8406, 0.9285], ["O", 0.3311, 0.1758, 0.9607], ["O", 0.9639, 0.1797, 0.6768], ["O", 0.5088, 0.5066, 0.5821], ["O", 0.5464, 0.8254, 0.7409], ["Zn", 0.9915, 0.1686, 0.5946], ["O", 0.4197, 0.2747, 0.6788], ["N", 0.5101, 0.5194, 0.9617], ["O", 0.676, 0.3471, 0.9634], ["O", 0.6701, 0.9992, 0.6369], ["O", 0.6722, 0.3216, 0.5822], ["O", 0.5797, 0.3978, 0.8003], ["O", 0.9674, 0.4327, 0.7157], ["Zn", 0.8409, 0.6645, 0.6285], ["Zn", 0.3372, 0.4686, 0.8649], ["O", 0.3497, 0.3648, 0.6319], ["Zn", 0.8426, 0.9475, 0.9011], ["Zn", 0.1662, 0.89, 0.7488], ["O", 0.6818, 0.2358, 0.905], ["O", 0.816, 0.5631, 0.8996], ["Zn", 0.3409, 0.3338, 0.5949], ["N", 0.3285, 0.7883, 0.6524], ["Zn", 0.568, 0.2737, 0.7719], ["N", 0.1582, 0.3256, 0.9603], ["O", 0.7521, 0.6756, 0.7287], ["N", 0.072, 0.742, 0.9285], ["O", 0.282, 0.0947, 0.884], ["Zn", 0.0197, 0.8484, 0.9472], ["N", 0.3413, 0.6612, 0.5849], ["Zn", 0.4142, 0.437, 0.7518], ["O", 0.9962, 0.0068, 0.5811], ["Zn", 0.7046, 0.9874, 0.9488], ["O", 0.8224, 0.152, 0.5795], ["N", 0.4739, 0.66, 0.8731], ["O", 0.7153, 0.5319, 0.6846], ["O", 0.2282, 0.3599, 0.8948], ["O", 0.221, 0.5833, 0.7568], ["Zn", 0.3328, 0.825, 0.5926], ["N", 0.8354, 0.6707, 0.5862], ["N", 0.2674, 0.3412, 0.8352], ["N", 0.4825, 0.026, 0.6998], ["Zn", 0.1144, 0.6077, 0.7304], ["Y", 0.2471, 0.2027, 0.917], ["N", 0.3919, 0.1206, 0.8313], ["Zn", 0.5946, 0.0044, 0.756], ["O", 0.1397, 0.2442, 0.7185], ["Zn", 0.5026, 0.346, 0.9508], ["O", 0.4869, 0.576, 0.7803], ["Zn", 0.7905, 0.4416, 0.6606], ["O", 0.9938, 0.5138, 0.9681], ["Zn", 0.3134, 0.3354, 0.6999], ["O", 0.5828, 0.4506, 0.8596], ["O", 0.8482, 0.7335, 0.7901], ["N", 0.2204, 0.7694, 0.8612], ["Zn", 0.0047, 0.9396, 0.6552], ["Zn", 0.3854, 0.3727, 0.8053], ["O", 0.0141, 0.1034, 0.9137], ["Zn", 0.7769, 0.2926, 0.7216], ["Zn", 0.8908, 0.3955, 0.8306], ["Zn", 0.0075, 0.9518, 0.7931], ["Y", 0.9265, 0.6859, 0.7012], ["Zn", 0.4134, 0.6786, 0.762], ["Zn", 0.6622, 0.9949, 0.5972], ["Zn", 0.0884, 0.4723, 0.7825], ["Zn", 0.169, 0.0197, 0.5987], ["Zn", 0.5745, 0.3091, 0.8359], ["Zn", 0.1738, 0.1474, 0.7492], ["N", 0.5397, 0.016, 0.96], ["N", 0.499, 0.9969, 0.5855], ["Zn", 0.321, 0.968, 0.8559], ["Zn", 0.8716, 0.9762, 0.8492], ["N", 0.6217, 0.3096, 0.7358], ["O", 0.1657, 0.3293, 0.5816], ["O", 0.324, 0.2736, 0.7714], ["Zn", 0.6482, 0.6431, 0.8641], ["Zn", 0.3931, 0.7766, 0.8695], ["Zn", 0.6805, 0.8435, 0.6535], ["Zn", 0.4263, 0.8378, 0.9504], ["N", 0.715, 0.2437, 0.8393], ["Zn", 0.2894, 0.1924, 0.851], ["N", 0.5203, 0.0744, 0.7807], ["Zn", 0.4914, 0.1601, 0.5966], ["Zn", 0.5617, 0.7437, 0.9034], ["O", 0.2439, 0.4492, 0.6753], ["O", 0.9806, 0.8929, 0.6905], ["O", 0.4819, 0.3037, 0.914], ["O", 0.8401, 0.0934, 0.8742], ["Zn", 0.667, 0.4864, 0.5934], ["Y", 0.931, 0.0361, 0.7096], ["Zn", 0.1371, 0.6473, 0.8342], ["N", 0.0146, 0.5471, 0.8073], ["Zn", 0.4657, 0.124, 0.8989], ["O", 0.7024, 0.8757, 0.6922], ["O", 0.1455, 0.7155, 0.6979], ["O", 0.6831, 0.4724, 0.6317], ["Y", 0.1301, 0.2734, 0.6457], ["O", 0.7772, 0.1127, 0.7342], ["O", 0.9873, 0.0474, 0.8212], ["O", 0.522, 0.6646, 0.6408]]}, "structure_after_r2scan": {"lattice_angstrom": [[9.567, 5.524, 0.0], [-9.567, 5.524, 0.0], [0.0, 0.0, 51.41]], "sites_fractional": [["Ga", 0.9983, 0.4995, 0.5462], ["Ga", 0.1683, 0.8379, 0.5458], ["Ga", 0.9996, 0.0017, 0.5447], ["Ga", 0.1658, 0.3317, 0.5447], ["Ga", 0.3354, 0.6671, 0.5476], ["Ga", 0.3335, 0.167, 0.5471], ["Ga", 0.5003, 0.5014, 0.5456], ["Ga", 0.6638, 0.8332, 0.5461], ["Ga", 0.499, 0.0005, 0.5479], ["Ga", 0.6667, 0.3315, 0.5457], ["Ga", 0.8322, 0.6683, 0.5478], ["Ga", 0.8297, 0.1641, 0.5437], ["N", 0.1677, 0.6686, 0.5341], ["N", 0.3342, 0.0011, 0.5335], ["N", 0.1665, 0.1664, 0.5329], ["N", 0.3331, 0.5001, 0.5335], ["N", 0.4992, 0.8339, 0.5338], ["N", 0.5014, 0.335, 0.5337], ["N", 0.6676, 0.6686, 0.5339], ["N", 0.8309, 0.9974, 0.5329], ["N", 0.6637, 0.1653, 0.533], ["N", 0.8319, 0.5018, 0.5338], ["N", 0.999, 0.8333, 0.5339], ["N", 0.9987, 0.3327, 0.533], ["Ga", 0.1673, 0.6672, 0.4959], ["Ga", 0.3339, 0.0003, 0.4957], ["Ga", 0.1672, 0.1667, 0.4952], ["Ga", 0.3336, 0.5007, 0.4954], ["Ga", 0.4996, 0.8337, 0.4958], ["Ga", 0.5001, 0.3334, 0.4957], ["Ga", 0.6673, 0.6671, 0.4957], ["Ga", 0.8327, 0.9991, 0.495], ["Ga", 0.6652, 0.1661, 0.4952], ["Ga", 0.8331, 0.5005, 0.4957], ["Ga", 0.9998, 0.8327, 0.4956], ["Ga", 0.0001, 0.3338, 0.4951], ["N", 0.0, 0.5, 0.4828], ["N", 0.1667, 0.8333, 0.4828], ["N", 0.0, 0.0, 0.4828], ["N", 0.1667, 0.3333, 0.4828], ["N", 0.3333, 0.6667, 0.4828], ["N", 0.3333, 0.1667, 0.4828], ["N", 0.5, 0.5, 0.4828], ["N", 0.6667, 0.8333, 0.4828], ["N", 0.5, 0.0, 0.4828], ["N", 0.6667, 0.3333, 0.4828], ["N", 0.8333, 0.6667, 0.4828], ["N", 0.8333, 0.1667, 0.4828], ["Ga", 0.0, 0.5, 0.4447], ["Ga", 0.1667, 0.8333, 0.4447], ["Ga", 0.0, 0.0, 0.4447], ["Ga", 0.1667, 0.3333, 0.4447], ["Ga", 0.3333, 0.6667, 0.4447], ["Ga", 0.3333, 0.1667, 0.4447], ["Ga", 0.5, 0.5, 0.4447], ["Ga", 0.6667, 0.8333, 0.4447], ["Ga", 0.5, 0.0, 0.4447], ["Ga", 0.6667, 0.3333, 0.4447], ["Ga", 0.8333, 0.6667, 0.4447], ["Ga", 0.8333, 0.1667, 0.4447], ["N", 0.1667, 0.6667, 0.4323], ["N", 0.3333, 1.0, 0.4323], ["N", 0.1667, 0.1667, 0.4323], ["N", 0.3333, 0.5, 0.4323], ["N", 0.5, 0.8333, 0.4323], ["N", 0.5, 0.3333, 0.4323], ["N", 0.6667, 0.6667, 0.4323], ["N", 0.8333, 1.0, 0.4323], ["N", 0.6667, 0.1667, 0.4323], ["N", 0.8333, 0.5, 0.4323], ["N", 0.0, 0.8333, 0.4323], ["N", 1.0, 0.3333, 0.4323], ["Ga", 0.1667, 0.6667, 0.3942], ["Ga", 0.3333, 1.0, 0.3942], ["Ga", 0.1667, 0.1667, 0.3942], ["Ga", 0.3333, 0.5, 0.3942], ["Ga", 0.5, 0.8333, 0.3942], ["Ga", 0.5, 0.3333, 0.3942], ["Ga", 0.6667, 0.6667, 0.3942], ["Ga", 0.8333, 1.0, 0.3942], ["Ga", 0.6667, 0.1667, 0.3942], ["Ga", 0.8333, 0.5, 0.3942], ["Ga", 0.0, 0.8333, 0.3942], ["Ga", 1.0, 0.3333, 0.3942], ["N", 0.0, 0.5, 0.3818], ["N", 0.1667, 0.8333, 0.3818], ["N", 0.0, 0.0, 0.3818], ["N", 0.1667, 0.3333, 0.3818], ["N", 0.3333, 0.6667, 0.3818], ["N", 0.3333, 0.1667, 0.3818], ["N", 0.5, 0.5, 0.3818], ["N", 0.6667, 0.8333, 0.3818], ["N", 0.5, 0.0, 0.3818], ["N", 0.6667, 0.3333, 0.3818], ["N", 0.8333, 0.6667, 0.3818], ["N", 0.8333, 0.1667, 0.3818], ["Ga", 0.0, 0.5, 0.3437], ["Ga", 0.1667, 0.8333, 0.3437], ["Ga", 0.0, 0.0, 0.3437], ["Ga", 0.1667, 0.3333, 0.3437], ["Ga", 0.3333, 0.6667, 0.3437], ["Ga", 0.3333, 0.1667, 0.3437], ["Ga", 0.5, 0.5, 0.3437], ["Ga", 0.6667, 0.8333, 0.3437], ["Ga", 0.5, 0.0, 0.3437], ["Ga", 0.6667, 0.3333, 0.3437], ["Ga", 0.8333, 0.6667, 0.3437], ["Ga", 0.8333, 0.1667, 0.3437], ["N", 0.1667, 0.6667, 0.3312], ["N", 0.3333, 1.0, 0.3312], ["N", 0.1667, 0.1667, 0.3312], ["N", 0.3333, 0.5, 0.3312], ["N", 0.5, 0.8333, 0.3312], ["N", 0.5, 0.3333, 0.3312], ["N", 0.6667, 0.6667, 0.3312], ["N", 0.8333, 1.0, 0.3312], ["N", 0.6667, 0.1667, 0.3312], ["N", 0.8333, 0.5, 0.3312], ["N", 0.0, 0.8333, 0.3312], ["N", 1.0, 0.3333, 0.3312], ["H", 0.3333, 1.0, 0.3114], ["H", 0.1667, 0.1667, 0.3114], ["H", 0.3333, 0.5, 0.3114], ["H", 0.5, 0.8333, 0.3114], ["H", 0.6667, 0.6667, 0.3114], ["H", 0.6667, 0.1667, 0.3114], ["H", 0.8333, 0.5, 0.3114], ["H", 0.0, 0.8333, 0.3114], ["H", 1.0, 0.3333, 0.3114], ["Ga", 0.9973, 0.4979, 0.0021], ["Ga", 0.1699, 0.8337, 0.0058], ["Ga", 0.0028, 0.9974, 0.0003], ["Ga", 0.1679, 0.3305, 0.9967], ["Ga", 0.3297, 0.6591, 0.9977], ["Ga", 0.3332, 0.1695, 0.9964], ["Ga", 0.4983, 0.503, 0.9975], ["Ga", 0.6665, 0.8339, 0.0064], ["Ga", 0.5089, 0.0055, 0.9974], ["Ga", 0.6684, 0.3351, 0.0001], ["Ga", 0.8321, 0.6629, 0.999], ["Ga", 0.8371, 0.172, 0.9976], ["N", 0.1688, 0.6662, 0.0129], ["N", 0.3384, 0.0031, 0.0108], ["N", 0.1679, 0.1647, 0.0119], ["N", 0.3319, 0.498, 0.0119], ["N", 0.4964, 0.8311, 0.0119], ["N", 0.4997, 0.335, 0.0114], ["N", 0.6682, 0.6669, 0.0125], ["N", 0.8358, 0.0019, 0.0122], ["N", 0.6701, 0.1688, 0.0122], ["N", 0.8319, 0.501, 0.0134], ["N", 0.9996, 0.829, 0.0127], ["N", 0.0028, 0.3328, 0.0124], ["Ga", 0.1672, 0.6651, 0.0511], ["Ga", 0.3364, 0.0035, 0.0501], ["Ga", 0.1682, 0.1681, 0.0496], ["Ga", 0.3326, 0.4989, 0.0495], ["Ga", 0.4971, 0.8328, 0.0505], ["Ga", 0.4996, 0.3337, 0.0494], ["Ga", 0.6661, 0.6642, 0.0508], ["Ga", 0.8353, 0.0027, 0.0507], ["Ga", 0.6678, 0.1674, 0.0499], ["Ga", 0.8325, 0.4997, 0.0507], ["Ga", 0.9983, 0.8325, 0.051], ["Ga", 0.001, 0.3323, 0.0499], ["N", 0.0, 0.5, 0.063], ["N", 0.1667, 0.8333, 0.063], ["N", 0.0, 0.0, 0.063], ["N", 0.1667, 0.3333, 0.063], ["N", 0.3333, 0.6667, 0.063], ["N", 0.3333, 0.1667, 0.063], ["N", 0.5, 0.5, 0.063], ["N", 0.6667, 0.8333, 0.063], ["N", 0.5, 0.0, 0.063], ["N", 0.6667, 0.3333, 0.063], ["N", 0.8333, 0.6667, 0.063], ["N", 0.8333, 0.1667, 0.063], ["Ga", 0.0, 0.5, 0.101], ["Ga", 0.1667, 0.8333, 0.101], ["Ga", 0.0, 0.0, 0.101], ["Ga", 0.1667, 0.3333, 0.101], ["Ga", 0.3333, 0.6667, 0.101], ["Ga", 0.3333, 0.1667, 0.101], ["Ga", 0.5, 0.5, 0.101], ["Ga", 0.6667, 0.8333, 0.101], ["Ga", 0.5, 0.0, 0.101], ["Ga", 0.6667, 0.3333, 0.101], ["Ga", 0.8333, 0.6667, 0.101], ["Ga", 0.8333, 0.1667, 0.101], ["N", 0.1667, 0.6667, 0.1135], ["N", 0.3333, 1.0, 0.1135], ["N", 0.1667, 0.1667, 0.1135], ["N", 0.3333, 0.5, 0.1135], ["N", 0.5, 0.8333, 0.1135], ["N", 0.5, 0.3333, 0.1135], ["N", 0.6667, 0.6667, 0.1135], ["N", 0.8333, 1.0, 0.1135], ["N", 0.6667, 0.1667, 0.1135], ["N", 0.8333, 0.5, 0.1135], ["N", 0.0, 0.8333, 0.1135], ["N", 1.0, 0.3333, 0.1135], ["Ga", 0.1667, 0.6667, 0.1516], ["Ga", 0.3333, 1.0, 0.1516], ["Ga", 0.1667, 0.1667, 0.1516], ["Ga", 0.3333, 0.5, 0.1516], ["Ga", 0.5, 0.8333, 0.1516], ["Ga", 0.5, 0.3333, 0.1516], ["Ga", 0.6667, 0.6667, 0.1516], ["Ga", 0.8333, 1.0, 0.1516], ["Ga", 0.6667, 0.1667, 0.1516], ["Ga", 0.8333, 0.5, 0.1516], ["Ga", 0.0, 0.8333, 0.1516], ["Ga", 1.0, 0.3333, 0.1516], ["N", 0.0, 0.5, 0.164], ["N", 0.1667, 0.8333, 0.164], ["N", 0.0, 0.0, 0.164], ["N", 0.1667, 0.3333, 0.164], ["N", 0.3333, 0.6667, 0.164], ["N", 0.3333, 0.1667, 0.164], ["N", 0.5, 0.5, 0.164], ["N", 0.6667, 0.8333, 0.164], ["N", 0.5, 0.0, 0.164], ["N", 0.6667, 0.3333, 0.164], ["N", 0.8333, 0.6667, 0.164], ["N", 0.8333, 0.1667, 0.164], ["Ga", 0.0, 0.5, 0.2021], ["Ga", 0.1667, 0.8333, 0.2021], ["Ga", 0.0, 0.0, 0.2021], ["Ga", 0.1667, 0.3333, 0.2021], ["Ga", 0.3333, 0.6667, 0.2021], ["Ga", 0.3333, 0.1667, 0.2021], ["Ga", 0.5, 0.5, 0.2021], ["Ga", 0.6667, 0.8333, 0.2021], ["Ga", 0.5, 0.0, 0.2021], ["Ga", 0.6667, 0.3333, 0.2021], ["Ga", 0.8333, 0.6667, 0.2021], ["Ga", 0.8333, 0.1667, 0.2021], ["N", 0.1667, 0.6667, 0.2145], ["N", 0.3333, 1.0, 0.2145], ["N", 0.1667, 0.1667, 0.2145], ["N", 0.3333, 0.5, 0.2145], ["N", 0.5, 0.8333, 0.2145], ["N", 0.5, 0.3333, 0.2145], ["N", 0.6667, 0.6667, 0.2145], ["N", 0.8333, 1.0, 0.2145], ["N", 0.6667, 0.1667, 0.2145], ["N", 0.8333, 0.5, 0.2145], ["N", 0.0, 0.8333, 0.2145], ["N", 1.0, 0.3333, 0.2145], ["H", 0.3333, 1.0, 0.2344], ["H", 0.1667, 0.1667, 0.2344], ["H", 0.3333, 0.5, 0.2344], ["H", 0.5, 0.8333, 0.2344], ["H", 0.6667, 0.6667, 0.2344], ["H", 0.6667, 0.1667, 0.2344], ["H", 0.8333, 0.5, 0.2344], ["H", 0.0, 0.8333, 0.2344], ["H", 1.0, 0.3333, 0.2344], ["Zn", 0.3418, 0.6378, 0.6586], ["Zn", 0.8115, 0.182, 0.6542], ["O", 0.0345, 0.4792, 0.8617], ["Zn", 0.9996, 0.6644, 0.5907], ["Y", 0.8454, 0.5008, 0.9355], ["O", 0.7415, 0.2801, 0.6753], ["O", 0.1531, 0.9112, 0.79], ["Zn", 0.0689, 0.371, 0.7011], ["Zn", 0.0207, 0.3669, 0.949], ["N", 0.9674, 0.0174, 0.7569], ["Zn", 0.4695, 0.965, 0.6396], ["O", 0.0119, 0.4553, 0.916], ["Zn", 0.8451, 0.3257, 0.5963], ["Zn", 0.1305, 0.7139, 0.6576], ["Y", 0.051, 0.3282, 0.8872], ["O", 0.9971, 0.9738, 0.965], ["Zn", 0.4979, 0.667, 0.6012], ["Zn", 0.6237, 0.4836, 0.7228], ["O", 0.0109, 0.7263, 0.7466], ["O", 0.1643, 0.8441, 0.5836], ["Zn", 0.6386, 0.1637, 0.8145], ["Zn", 0.8329, 0.8467, 0.5964], ["O", 0.6624, 0.8335, 0.5832], ["Zn", 0.9884, 0.6973, 0.7876], ["O", 0.4566, 0.5148, 0.7237], ["O", 0.504, 0.0203, 0.8776], ["Zn", 0.1566, 0.6652, 0.9476], ["Zn", 0.6352, 0.4493, 0.8902], ["Y", 0.0428, 0.6445, 0.8877], ["N", 0.8454, 0.172, 0.9606], ["Zn", 0.9143, 0.1502, 0.7681], ["Y", 0.526, 0.4901, 0.6577], ["O", 0.821, 0.8505, 0.8688], ["O", 0.4735, 0.1423, 0.6379], ["N", 0.3101, 0.6506, 0.9603], ["N", 0.3322, 0.1712, 0.5833], ["O", 0.8243, 0.8383, 0.6359], ["Zn", 0.7071, 0.1722, 0.8739], ["Zn", 0.4588, 0.1602, 0.7269], ["Zn", 0.6762, 0.1864, 0.9446], ["Zn", 0.1649, 0.5038, 0.5917], ["Zn", 0.0884, 0.2778, 0.8183], ["O", 0.9434, 0.6454, 0.6566], ["Zn", 0.6486, 0.6047, 0.7935], ["O", 0.9552, 0.2742, 0.6248], ["Zn", 0.3266, 0.4921, 0.945], ["O", 0.8265, 0.6647, 0.9631], ["O", 0.2799, 0.0908, 0.741], ["Zn", 0.319, 0.8784, 0.6914], ["Zn", 0.67, 0.6855, 0.9487], ["Zn", 0.5968, 0.7293, 0.7208], ["Zn", 0.603, 0.9823, 0.7068], ["Zn", 0.5374, 0.1923, 0.675], ["O", 0.9788, 0.2988, 0.7911], ["Zn", 0.9976, 0.1333, 0.9496], ["N", 0.9957, 0.4965, 0.5835], ["Zn", 0.3195, 0.1723, 0.6457], ["N", 0.1293, 0.0823, 0.6343], ["Zn", 0.8495, 0.8168, 0.7569], ["Zn", 0.3443, 0.0405, 0.801], ["N", 0.7126, 0.8469, 0.9277], ["O", 0.3449, 0.181, 0.961], ["O", 0.9592, 0.1921, 0.6782], ["O", 0.5065, 0.5088, 0.5824], ["O", 0.5424, 0.8535, 0.7402], ["Zn", 0.99, 0.17, 0.5958], ["O", 0.41, 0.2853, 0.6795], ["N", 0.5066, 0.5239, 0.9608], ["O", 0.6782, 0.3445, 0.964], ["O", 0.6655, 0.0078, 0.6376], ["O", 0.6715, 0.3243, 0.5828], ["O", 0.5611, 0.4083, 0.8003], ["O", 0.9684, 0.4506, 0.7155], ["Zn", 0.8354, 0.6723, 0.6295], ["Zn", 0.3599, 0.4904, 0.8685], ["O", 0.3435, 0.3724, 0.6321], ["Zn", 0.8589, 0.9657, 0.9005], ["Zn", 0.1593, 0.9109, 0.7508], ["O", 0.6961, 0.254, 0.9097], ["O", 0.8228, 0.5708, 0.8969], ["Zn", 0.3382, 0.3366, 0.5955], ["N", 0.3214, 0.7972, 0.654], ["Zn", 0.5832, 0.2941, 0.774], ["N", 0.1633, 0.3204, 0.9599], ["O", 0.7462, 0.6944, 0.7302], ["N", 0.0661, 0.7348, 0.9278], ["O", 0.2897, 0.1068, 0.8879], ["Zn", 0.0103, 0.8359, 0.9472], ["N", 0.338, 0.6641, 0.5852], ["Zn", 0.3893, 0.4649, 0.7598], ["O", 0.9938, 0.0086, 0.5813], ["Zn", 0.7083, 0.98, 0.9503], ["O", 0.8218, 0.1535, 0.5799], ["N", 0.4808, 0.692, 0.8729], ["O", 0.703, 0.5424, 0.6868], ["O", 0.269, 0.4069, 0.9047], ["O", 0.2209, 0.5986, 0.7568], ["Zn", 0.3316, 0.8296, 0.5934], ["N", 0.8314, 0.6731, 0.5866], ["N", 0.2317, 0.3401, 0.8444], ["N", 0.4762, 0.0441, 0.7007], ["Zn", 0.11, 0.6253, 0.7313], ["Y", 0.258, 0.2152, 0.9221], ["N", 0.3741, 0.1593, 0.8315], ["Zn", 0.6092, 0.0336, 0.7583], ["O", 0.135, 0.2538, 0.7195], ["Zn", 0.5172, 0.358, 0.9517], ["O", 0.5029, 0.631, 0.7799], ["Zn", 0.7843, 0.4554, 0.6632], ["O", 0.9905, 0.5061, 0.967], ["Zn", 0.3151, 0.353, 0.703], ["O", 0.5648, 0.4859, 0.8585], ["O", 0.8395, 0.7454, 0.792], ["N", 0.2297, 0.8013, 0.8603], ["Zn", 0.9987, 0.9486, 0.6565], ["Zn", 0.3489, 0.3116, 0.8126], ["O", 0.0326, 0.1213, 0.9124], ["Zn", 0.7806, 0.3097, 0.7231], ["Zn", 0.9006, 0.4257, 0.8323], ["Zn", 0.0119, 0.9672, 0.795], ["Y", 0.9159, 0.7013, 0.7033], ["Zn", 0.4119, 0.716, 0.763], ["Zn", 0.6596, 0.9988, 0.5981], ["Zn", 0.0884, 0.4925, 0.7829], ["Zn", 0.1655, 0.0239, 0.5997], ["Zn", 0.5711, 0.335, 0.8378], ["Zn", 0.1685, 0.1721, 0.7522], ["N", 0.5452, 0.0074, 0.9611], ["N", 0.4978, 0.0006, 0.5852], ["Zn", 0.3279, 0.0024, 0.857], ["Zn", 0.8778, 0.0129, 0.8488], ["N", 0.6286, 0.3287, 0.7377], ["O", 0.1621, 0.33, 0.5816], ["O", 0.2634, 0.3092, 0.7791], ["Zn", 0.6541, 0.6868, 0.8616], ["Zn", 0.4036, 0.8114, 0.8692], ["Zn", 0.676, 0.852, 0.6547], ["Zn", 0.4225, 0.8326, 0.9509], ["N", 0.7184, 0.2828, 0.8422], ["Zn", 0.2611, 0.1971, 0.8589], ["N", 0.5314, 0.094, 0.7846], ["Zn", 0.489, 0.1621, 0.5975], ["Zn", 0.5687, 0.7624, 0.904], ["O", 0.2443, 0.4602, 0.6767], ["O", 0.9721, 0.908, 0.692], ["O", 0.4944, 0.3295, 0.914], ["O", 0.8576, 0.1272, 0.8749], ["Zn", 0.6642, 0.4877, 0.5944], ["Y", 0.9191, 0.0496, 0.7116], ["Zn", 0.1501, 0.6861, 0.8324], ["N", 0.0207, 0.5731, 0.8079], ["Zn", 0.4898, 0.1571, 0.9], ["O", 0.689, 0.8832, 0.6931], ["O", 0.1384, 0.7351, 0.6992], ["O", 0.6775, 0.4806, 0.6328], ["Y", 0.1266, 0.2816, 0.6475], ["O", 0.7782, 0.1298, 0.7353], ["O", 0.975, 0.0729, 0.8183], ["O", 0.5167, 0.6732, 0.6414]]}, "definitions": "The barrier for holes is the channel's valence edge less the insulator's, and that for electrons is the insulator's conduction edge less the channel's. By our own rule, the glass's valence edge passes over one filled level for every 20 anions, which in oxides usually puts it 0.2 to 0.7 eV under the highest, and with nitrogen can put it further. Its conduction edge passes over up to as many empty levels that are spread over fewer than ten atoms.", "run_times": ["r²SCAN and HSE06 on the channel's crystal (4 atoms): 11 s on 16 vCPUs (Intel Xeon).", "melt, quench and vibrations of the glass with PET-MAD, 6 runs (134 atoms): 2,686 to 6,058 s each on 4 vCPUs (AMD EPYC).", "r²SCAN relaxation of the glass in the DFT code, 6 runs (134 atoms): 223 to 582 s each on 16 vCPUs (Intel Xeon).", "levels of the glass in the DFT code, once with HSE06 and twice with dielectric-dependent PBE0, 6 runs (134 atoms): 601 to 1,921 s each on 16 vCPUs (AMD EPYC, Intel Xeon).", "melt and quench of the insulator on the channel with PET-MAD, 10 runs (327 atoms): 1,466 to 2,146 s each on 16 vCPUs (AMD EPYC).", "r²SCAN relaxation of the stack in the DFT code, 10 runs (417 atoms): 477 to 1,390 s each on 16 vCPUs (AMD EPYC, Intel Xeon)."]}